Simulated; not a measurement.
{"formula": "WFe2Ni", "space_group": "I-4m2", "property": "magnetic ground state among collinear orders", "method": {"name": "r²SCAN", "program": "dft", "known_error": "On metals of V to Ni other than oxides and halides in our tests, it told rightly whether a magnet has a net moment or is an antiferromagnet in 82 of 96, made strong magnets' net moments 14% too large on average, and gave moments to 13 of 22 that have no magnetic order. Its competing phases and elements may have used any of our builds. Put on one zero, their energies agreed within 0.13 meV per atom in nine of ten, but about one magnetic run in fifty ended in another state."}, "notes": ["The moments are spins alone, and a site's is that within a sphere whose radius is about 0.4 of its atom's shortest bond.", "A label such as Fe1 counts that element's sites, in the structure's order.", "The values with spin–orbit coupling rest on a further run, with no atom moved and the spins started along c. All the others leave it out.", "Moments that are too large can reverse the polarisation's sign, as they do in iron.", "r²SCAN puts the magnetic metals Cr, Fe and Co too low in energy beside many of their compounds, so one that has been made can seem unstable, most of all where that element is among its competing phases.", "In our tests r²SCAN made most magnetic metals' net moments too large, a few by over half. A weak moment can be several times too large, and even a large one may not be real."], "caution": "Some of these results are doubtful; see the notes after them.", "structure": {"cell": {"a": 3.701, "c": 7.058}, "sites": [["W", "2a", 0, 0, 0], ["Fe", "2b", 0, 0, 0.5], ["Fe", "2c", 0, 0.5, 0.25], ["Ni", "2d", 0, 0.5, 0.75]], "relaxed_in": "r²SCAN", "starting_structure": "a calculated one from the Alexandria database"}, "values": {"magnetic_order": "ferromagnetic", "kind_of_order_is_decided_in_this_method": true, "net_moment_μB_per_formula_unit": 3.31, "magnetisation_T": 0.8, "site_moments_μB": {"W": -0.46, "Fe1": 2.56, "Fe2": 1.73, "Ni": -0.2}, "spin_polarisation_at_fermi_level_percent": -35, "with_spin_orbit": {"sizes_of_spin_moments_μB": {"W": 0.45, "Fe": {"from": 1.74, "to": 2.55}, "Ni": 0.19}, "net_spin_moment_μB_per_formula_unit": 3.33}, "without_it_on_the_same_k_points": {"sizes_of_spin_moments_μB": {"W": 0.46, "Fe": {"from": 1.73, "to": 2.56}, "Ni": 0.2}, "net_spin_moment_μB_per_formula_unit": 3.32}, "list_of_orders": [{"order": "parallel spins", "energy_meV_per_magnetic_atom": 0}, {"order": "spins opposed in 1/4 of the Fe1–Fe2 pairs at 2.56 Å, half of the Fe1–Fe1 pairs at 3.70 Å and 3/4 of the Fe1–Fe2 pairs at 5.62 Å", "energy_meV_per_magnetic_atom": 63}, {"order": "spins opposed in 1/4 of the Fe1–Fe2 pairs at 2.56 Å, half of the Fe1–Fe1 pairs at 3.70 Å and 1/4 of the Fe1–Fe2 pairs at 5.62 Å", "energy_meV_per_magnetic_atom": 76}, {"order": "spins opposed in all of the Fe1–Fe2 pairs at 2.56 Å, none of the Fe1–Fe1 pairs at 3.70 Å and all of the Fe1–Fe2 pairs at 5.62 Å", "energy_meV_per_magnetic_atom": 170}]}, "ground_state": {"method": "r²SCAN", "program": "dft", "energy_above_hull_meV_per_atom": 203}, "notes_on_the_results": {"notes": ["By their coarse meshes of k-points, the list's energies can be several meV off.", "The polarisation is averaged over about 0.1 eV, and is negative since it favours the minority spin.", "The opposed moments on W are too small to count in the order's name, and over 0.5 μB they would make it ferrimagnetic.", "This is the lowest state found from 17 collinear starts. The list's distances and energies, per Fe, are from rougher runs with fewer k-points, on the structure relaxed from parallel spins. With the two compared states relaxed and with the full k-points, the best other state lies 50 meV per Fe higher. The list leaves out further states, from +119 up."]}}